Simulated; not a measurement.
{"material": "amorphous SiO₂/largely crystalline HfO₂ with an oxide layer of 50% Al and 50% Dy", "family": "dipole layers between amorphous silica and largely crystalline hafnia", "design": {"dopant": "Al", "codopant": "Dy", "share": 50}, "added_cations_1e14_per_cm2": {"Al": 3.63, "Dy": 3.63}, "method": "Learned potentials made this structure. NEP89 quenched the two films, and PET-MAD relaxed them, and then, with every mass set to 25 u, melted the middle of the stack at 5000 K, held it at 3200 K for 4.5 ps, cooled it to 1400 K in 9 ps and then to 100 K, and relaxed it. r²SCAN in our DFT code at 500 eV (PAW, Γ point, dipole correction) then relaxed it for up to 12 steps, towards 0.12 eV/Å. Atoms tagged 0 stayed where the potentials put them, and those tagged 2 moved as one body. The undoped stacks' and crystalline oxides' values were calculated beforehand in our DFT code, with the same PAW files. A threshold shift is the vacuum step of a blank, which is the same stack with a layer of HfO₂, less this stack's. The learned potential is poor for open 4f shells, so it melted Y in place of Dy, and only the DFT relaxation tells the two apart. There Dy is trivalent, with its 4f electrons held in the core, so their levels are left out of the gap.", "check_against_measurements": "This method missed its check: for six elements, differences between mean shifts were 0.32 V off, where 0.25 was allowed and predicting no change gives 0.44. That supports a large change's direction, and not its size. The other quantities are unchecked. Measured with Al alone, in other stacks: +40 mV for each 10¹⁴/cm² (Suarez-Segovia et al., IEEE Electron Device Letters), and +0.12 V for 0.56 nm of its oxide (Zheng et al., IEEE Transactions on Electron Devices, 2022). Measured with Dy alone, in other stacks: about −0.25 V from a 1 nm cap, of which an unknown share reached the interface (Van Elshocht et al., Journal of Vacuum Science and Technology B 27, 209, 2009).", "limits": "There is no silicon channel, gate metal or fixed charge, and the layer was put at the interface by hand. The potentials have no explicit long-range electrostatics. PET-MAD's energies favour large dipoles more than r²SCAN's do, so it probably exaggerates differences between layers. The slab's free faces can set its gap. The melt's height is fixed by an assumed volume for each oxide, which the added thickness mostly repeats.", "note": "This is one small glass. Its step scatters from glass to glass by 0.6 to 1.2 V, depending on the layer, so only the mean of many is a prediction. A state's shares are as our DFT code divides it among the atoms, and another division would give other shares.", "caution": "Some of these results are doubtful; see the notes after them.", "zero_of_the_shifts": "The blank only adds HfO₂ to HfO₂, which should shift nothing, yet its vacuum step lies 0.26 ± 0.05 V from that of the stack with no layer, for an unknown cause. So the zero of these shifts is unsure by about that much, and those from the blank were mostly more negative than the measured ones. This layer's mean shift is negative from the blank and positive from the stack with no layer, so the calculation doesn't show which way it moves a threshold.", "threshold_shift_of_all_cells_V": {"mean": -0.203, "standard_error": 0.077, "cells": 127, "mean_from_the_stack_with_no_layer": 0.067}, "r2SCAN": {"vacuum_step_hafnia_less_silica_eV": -0.215, "slab_gap_eV": 3.916, "highest_filled_state_shares": {"Si": 0.0, "O": 0.96, "Hf": 0.04, "Dy": 0.0, "Al": 0.0}, "lowest_empty_state_shares": {"Si": 0.15, "O": 0.67, "Hf": 0.07, "Dy": 0.08, "Al": 0.04}, "threshold_shift_V": -1.177, "largest_force_left_eV_per_angstrom": 0.187, "dopants": {"Al": {"effective_coordination_number": 4.42, "oxygen_bond_angstrom": 1.818, "share_of_its_oxygens_on_Si": 0.43, "share_of_its_oxygens_on_Hf": 0.5}, "Dy": {"effective_coordination_number": 5.37, "oxygen_bond_angstrom": 2.239, "share_of_its_oxygens_on_Si": 0.5, "share_of_its_oxygens_on_Hf": 0.65}}, "Si_O_Si_bridges": 42, "oxygens_on_one_Si": 12, "O_O_bonds": 0}, "structure_from_the_learned_potentials": {"cell_angstrom": [10.5, 10.5, 29.0], "elements": "Si O O O O O O O O O Si Si O Si O O O O O Si O O Si Si Si O O Si O O O O O Si Si Si Si O O O Si O Si O O Si O Si O O O O O O O Si Si O O Si O Si Si O O Si O O O O O Si Hf Hf O Hf Hf O O O Hf O Hf O O O O O O O O O O O Hf Hf O O O O O O O O O O O Hf O O O Hf O Hf Hf O Hf O O Hf O Hf Hf O O Hf O O Hf O O Hf Hf O Hf O O O Hf O Hf O O Hf Dy O O O O O Dy O Al O Dy Dy O O O Al Al O Al O", "tags": "01001000000011111010000110011010001111010101011010101011001001100001111011121212221222222221112211222112122112121211121212221112211121211112122111111111111111111111", "positions_angstrom": [[1.001, 0.464, 6.38], [0.826, 9.337, 10.151], [0.733, 9.462, 5.753], [10.414, 1.648, 6.038], [2.612, 9.467, 12.174], [9.079, 9.995, 8.717], [3.467, 5.588, 7.592], [7.79, 6.24, 5.392], [2.524, 7.428, 5.767], [0.857, 7.606, 7.705], [3.625, 1.691, 6.844], [9.263, 5.832, 5.974], [7.4, 10.216, 14.501], [3.103, 10.221, 13.545], [7.904, 2.175, 10.161], [5.932, 2.743, 12.47], [3.954, 5.422, 11.922], [1.061, 4.887, 7.941], [8.689, 0.818, 12.463], [0.24, 6.236, 8.335], [2.949, 3.075, 7.33], [9.174, 3.035, 8.071], [0.988, 7.881, 6.102], [8.536, 4.697, 11.698], [2.987, 4.341, 11.315], [4.939, 6.402, 5.444], [7.831, 2.153, 6.014], [9.043, 1.792, 11.275], [0.163, 6.35, 9.919], [4.55, 7.909, 7.524], [4.743, 1.502, 10.445], [6.599, 3.22, 8.071], [0.977, 0.293, 7.986], [2.572, 4.368, 8.204], [6.766, 0.555, 15.707], [0.042, 10.496, 9.292], [0.624, 6.078, 11.412], [7.268, 9.052, 10.581], [10.41, 6.859, 5.382], [5.361, 8.055, 12.301], [3.802, 6.824, 6.559], [8.056, 4.701, 10.124], [9.294, 2.764, 6.448], [7.539, 10.29, 16.951], [5.089, 1.95, 6.176], [5.749, 8.418, 10.812], [2.973, 4.117, 9.729], [7.906, 3.385, 9.049], [9.307, 3.305, 11.967], [3.947, 0.714, 8.077], [4.197, 0.856, 13.101], [9.305, 6.053, 7.599], [10.304, 1.234, 10.344], [6.349, 5.993, 7.554], [3.255, 2.9, 12.053], [4.661, 1.962, 11.971], [7.565, 9.588, 9.048], [6.233, 4.165, 5.617], [10.444, 9.393, 12.646], [6.339, 5.727, 5.947], [6.504, 0.295, 8.822], [4.951, 0.369, 9.307], [1.112, 9.016, 11.706], [2.498, 0.951, 5.932], [7.126, 8.416, 8.029], [6.422, 2.822, 6.484], [9.533, 4.225, 5.722], [9.68, 5.938, 12.184], [5.687, 7.105, 9.837], [6.952, 2.171, 15.759], [4.69, 9.464, 10.087], [5.906, 7.376, 8.259], [1.372, 1.043, 19.493], [9.231, 3.086, 19.537], [9.809, 10.208, 15.349], [8.813, 7.146, 23.189], [1.838, 5.524, 19.448], [1.81, 8.4, 21.605], [3.121, 6.991, 19.294], [1.813, 0.425, 21.8], [3.562, 9.812, 22.088], [5.312, 8.4, 21.607], [6.985, 3.397, 17.518], [0.065, 5.996, 23.613], [3.562, 3.189, 23.56], [8.812, 5.673, 21.803], [0.062, 8.436, 23.562], [5.311, 3.149, 21.603], [7.058, 3.188, 23.559], [7.062, 8.438, 23.564], [3.564, 0.749, 23.613], [2.067, 4.897, 17.585], [3.186, 1.921, 19.061], [4.265, 6.634, 15.359], [3.562, 4.561, 22.088], [0.062, 9.81, 22.091], [0.483, 2.493, 15.142], [6.802, 4.957, 16.199], [0.063, 3.187, 23.558], [7.061, 0.748, 23.618], [1.813, 3.15, 21.604], [1.46, 7.352, 11.947], [0.092, 4.52, 19.961], [3.563, 5.998, 23.616], [3.22, 10.051, 19.93], [8.811, 8.4, 21.607], [5.314, 0.424, 21.799], [5.011, 8.451, 15.958], [0.445, 2.066, 17.84], [5.311, 5.675, 21.8], [2.113, 4.671, 15.064], [7.062, 9.811, 22.093], [2.873, 1.543, 16.304], [1.814, 7.145, 23.187], [4.813, 3.02, 19.551], [1.873, 0.437, 14.248], [3.709, 4.917, 16.278], [8.811, 0.424, 21.804], [3.52, 4.442, 20.037], [5.313, 1.896, 23.187], [0.48, 7.159, 19.297], [8.812, 1.896, 23.188], [5.312, 7.146, 23.189], [7.061, 5.999, 23.613], [5.649, 1.238, 18.52], [3.847, 0.468, 17.676], [7.988, 6.64, 18.972], [0.063, 0.748, 23.614], [1.813, 1.897, 23.187], [0.262, 9.692, 19.907], [10.357, 1.766, 20.379], [2.051, 8.588, 19.262], [7.061, 4.562, 22.088], [4.458, 3.661, 14.93], [0.063, 4.561, 22.088], [6.911, 7.804, 16.178], [8.191, 1.845, 18.327], [6.921, 3.709, 19.588], [9.116, 8.193, 19.398], [1.815, 5.675, 21.797], [8.139, 6.321, 17.041], [3.558, 8.439, 23.559], [8.811, 3.15, 21.605], [0.814, 0.827, 16.19], [0.307, 4.199, 16.374], [3.743, 9.017, 14.408], [5.221, 0.104, 15.964], [7.636, 5.256, 12.971], [1.433, 4.734, 11.699], [8.865, 4.32, 17.667], [6.446, 3.769, 14.255], [9.397, 5.742, 15.35], [7.248, 0.404, 18.593], [4.005, 8.904, 17.522], [2.568, 2.644, 14.329], [3.662, 7.137, 13.12], [8.728, 8.153, 14.171], [1.733, 10.206, 17.798], [9.224, 8.148, 17.278], [8.85, 6.464, 13.852], [9.081, 9.986, 13.605], [7.62, 9.663, 19.714], [8.457, 9.016, 15.896], [4.941, 3.859, 17.706]]}, "structure_after_r2SCAN": {"cell_angstrom": [10.5, 10.5, 29.0], "elements": "Si O O O O O O O O O Si Si O Si O O O O O Si O O Si Si Si O O Si O O O O O Si Si Si Si O O O Si O Si O O Si O Si O O O O O O O Si Si O O Si O Si Si O O Si O O O O O Si Hf Hf O Hf Hf O O O Hf O Hf O O O O O O O O O O O Hf Hf O O O O O O O O O O O Hf O O O Hf O Hf Hf O Hf O O Hf O Hf Hf O O Hf O O Hf O O Hf Hf O Hf O O O Hf O Hf O O Hf Dy O O O O O Dy O Al O Dy Dy O O O Al Al O Al O", "tags": "01001000000011111010000110011010001111010101011010101011001001100001111011121212221222222221112211222112122112121211121212221112211121211112122111111111111111111111", "positions_angstrom": [[1.001, 0.464, 6.38], [0.734, 9.29, 10.082], [0.733, 9.462, 5.753], [10.414, 1.648, 6.038], [2.467, 9.475, 12.036], [9.079, 9.995, 8.717], [3.467, 5.588, 7.592], [7.79, 6.24, 5.392], [2.524, 7.428, 5.767], [0.857, 7.606, 7.705], [3.625, 1.691, 6.844], [9.263, 5.832, 5.974], [7.1, 10.412, 14.297], [2.865, 10.361, 13.366], [7.882, 2.166, 10.118], [5.836, 2.758, 12.446], [3.952, 5.409, 12.052], [1.061, 4.887, 7.941], [8.622, 0.779, 12.3], [0.24, 6.236, 8.335], [2.949, 3.075, 7.33], [9.174, 3.035, 8.071], [0.988, 7.881, 6.102], [8.465, 4.696, 11.659], [3.0, 4.381, 11.323], [4.939, 6.402, 5.444], [7.831, 2.153, 6.014], [9.033, 1.812, 11.209], [0.125, 6.303, 9.914], [4.55, 7.909, 7.524], [4.735, 1.569, 10.369], [6.599, 3.22, 8.071], [0.977, 0.293, 7.986], [2.572, 4.368, 8.204], [6.374, 0.817, 15.408], [0.026, 10.51, 9.275], [0.558, 6.032, 11.417], [7.248, 9.041, 10.575], [10.41, 6.859, 5.382], [5.266, 8.076, 12.292], [3.802, 6.824, 6.559], [8.028, 4.706, 10.074], [9.294, 2.764, 6.448], [7.15, 10.623, 16.709], [5.089, 1.95, 6.176], [5.717, 8.436, 10.819], [3.01, 4.225, 9.731], [7.906, 3.385, 9.049], [9.276, 3.32, 11.902], [3.947, 0.714, 8.077], [4.121, 0.784, 12.925], [9.305, 6.053, 7.599], [10.323, 1.274, 10.296], [6.349, 5.993, 7.554], [3.193, 2.895, 11.964], [4.596, 1.956, 11.912], [7.565, 9.588, 9.048], [6.233, 4.165, 5.617], [10.274, 9.25, 12.566], [6.339, 5.727, 5.947], [6.504, 0.295, 8.822], [4.954, 0.384, 9.302], [0.974, 8.967, 11.637], [2.498, 0.951, 5.932], [7.126, 8.416, 8.029], [6.422, 2.822, 6.484], [9.533, 4.225, 5.722], [9.613, 5.91, 12.169], [5.66, 7.123, 9.835], [6.47, 2.455, 15.455], [4.679, 9.493, 10.089], [5.906, 7.376, 8.259], [0.788, 1.398, 19.168], [8.569, 3.541, 19.351], [9.501, 10.259, 15.12], [8.237, 7.58, 22.954], [1.242, 5.852, 19.205], [1.233, 8.835, 21.37], [2.455, 7.328, 18.758], [1.236, 0.86, 21.565], [2.986, 10.247, 21.854], [4.736, 8.835, 21.372], [6.429, 3.652, 17.244], [-0.511, 6.431, 23.378], [2.986, 3.624, 23.325], [8.236, 6.108, 21.568], [-0.514, 8.87, 23.327], [4.734, 3.584, 21.369], [6.482, 3.623, 23.324], [6.485, 8.873, 23.33], [2.987, 1.184, 23.378], [1.45, 5.057, 17.404], [2.668, 2.244, 18.797], [3.844, 6.857, 15.268], [2.986, 4.995, 21.854], [-0.514, 10.245, 21.856], [0.054, 2.618, 14.811], [6.373, 5.23, 15.954], [-0.513, 3.622, 23.323], [6.485, 1.183, 23.383], [1.236, 3.585, 21.369], [1.391, 7.325, 11.893], [-0.525, 4.933, 19.729], [2.987, 6.433, 23.381], [2.67, 10.398, 19.711], [8.235, 8.835, 21.372], [4.738, 0.859, 21.564], [4.64, 8.714, 15.859], [0.012, 2.217, 17.428], [4.735, 6.109, 21.565], [1.567, 4.889, 14.872], [6.486, 10.246, 21.858], [2.462, 1.728, 16.013], [1.238, 7.58, 22.952], [4.237, 3.405, 19.323], [1.596, 0.67, 13.863], [3.11, 5.185, 16.122], [8.235, 0.859, 21.569], [2.965, 4.849, 19.792], [4.737, 2.33, 22.952], [-0.12, 7.523, 19.242], [8.236, 2.331, 22.954], [4.735, 7.58, 22.954], [6.484, 6.434, 23.378], [5.188, 1.649, 18.209], [3.413, 0.749, 17.486], [7.454, 6.943, 18.765], [-0.513, 1.183, 23.379], [1.237, 2.332, 22.952], [-0.332, 10.118, 19.643], [9.82, 2.231, 20.022], [1.439, 8.94, 19.11], [6.484, 4.996, 21.854], [3.933, 3.939, 14.791], [-0.513, 4.996, 21.853], [6.521, 8.058, 15.964], [7.708, 2.201, 18.093], [6.349, 4.043, 19.332], [8.535, 8.519, 19.202], [1.239, 6.11, 21.562], [7.726, 6.569, 16.851], [2.982, 8.874, 23.324], [8.235, 3.584, 21.37], [0.459, 0.973, 15.871], [-0.21, 4.257, 16.167], [3.333, 9.164, 14.335], [4.842, 0.338, 15.696], [7.476, 5.321, 12.807], [1.424, 4.72, 11.704], [8.344, 4.59, 17.466], [5.877, 4.17, 14.029], [9.04, 5.933, 15.234], [6.771, 0.757, 18.322], [3.798, 9.256, 17.451], [2.122, 2.895, 14.086], [3.468, 7.293, 13.06], [8.321, 8.259, 13.944], [1.308, 10.405, 17.537], [8.77, 8.406, 17.095], [8.588, 6.585, 13.702], [8.86, 9.954, 13.418], [7.046, 10.022, 19.471], [8.012, 9.266, 15.698], [4.41, 4.22, 17.481]]}, "notes_on_the_results": {"known_limit": "Where our DFT code holds a lanthanide's 4f shell in the core, it uses pslibrary's PAW files with an added f projector. That projector was set by agreement with VASP, so a repeat in VASP isn't wholly independent. "}, "run_times": ["melt and quench of 2 cells with the learned potential PET-MAD, 64 runs (164 atoms): 2,225 to 6,183 s each on 4 vCPUs (AMD EPYC, Intel Xeon).", "r²SCAN relaxation in our DFT code, 128 runs (164 atoms): 113 to 864 s each on 16 vCPUs (AMD EPYC, Intel Xeon).", "HSE06 single point in our DFT code, 4 runs (164 atoms): 510 to 821 s each on 16 vCPUs (AMD EPYC, Intel Xeon)."]}